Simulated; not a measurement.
{"formula": "ReNCl4", "space_group": "I4", "property": "Bader charges", "method": {"name": "r²SCAN+rVV10, with Bader's analysis of the density", "program": "our DFT code", "known_error": "In our tests on over 100 crystals, our DFT code's and VASP's mean charges of an element differed by 0.01 e in the median, and by about 0.3 e at most, in perchlorates, where our DFT code's match a calculation with all the electrons."}, "notes": ["A Bader charge is not an oxidation state: in a salt it's usually smaller, and in an alloy it also counts how the atoms share the space.", "Our own script averages the atoms' charges, and gives any maximum of the density on a bond between two like atoms of a non-metal or metalloid to those atoms.", "The values leave out spin–orbit coupling.", "The remaining notes are on the crystal's structure and ground state.", "The gap of a halide in r²SCAN+rVV10 is typically 25 to 35% too narrow, by our tests."], "caution": "The crystal's structure or ground state is in some doubt; see the notes after the results.", "structure": {"cell": {"a": 8.216, "c": 4.002}, "sites": [["Re", "2a", 0, 0, 0], ["N", "2a", 0, 0, 0.4161], ["Cl", "8c", 0.0756, 0.7351, 0.9121]], "relaxed_in": "r²SCAN+rVV10", "starting_structure": "a calculated one from the Materials Project"}, "values": {"mean_charges_e": {"Re": 2.28, "N": -0.77, "Cl": -0.38}, "mean_basin_volumes_Å3": {"Re": 11.3, "N": 14.3, "Cl": 27.3}}, "ground_state": {"method": "r²SCAN+rVV10", "program": "our DFT code", "energy_above_hull_meV_per_atom": 108, "magnetic_order": "none"}, "notes_on_the_results": {"notes": ["The remaining notes are on the crystal's structure and ground state.", "Learned potentials relaxed some other structures of this formula and put them higher, and DFT didn't calculate them, so one may still be lower."]}, "run_times": {"this_property": ["Our DFT code, r²SCAN+rVV10 single point with Bader charges (6 atoms, 320 k-points): 24 s on 4 vCPUs (AMD EPYC)."]}}